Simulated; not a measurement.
{"material": "amorphous Tm₀.₈Y₀.₂O₁.₅ on monolayer WS₂", "family": "amorphous insulators on monolayer channels", "design": {"channel": "WS2", "host": "Tm", "guest": "Y", "share": 0.2, "nitrogen": 0}, "what": "one cell of amorphous Tm₀.₈Y₀.₂O₁.₅", "formula": "Tm32Y8O60", "method": "Quenched from the melt with the learned potential PET-MAD, which also gave the vibrations, and relaxed with its cell in r²SCAN (our DFT code). The gap with vibrations is from one snapshot, so its difference from the gap at rest is noisy. A gap is at Γ. It passes over one filled level for every 20 anions, and up to as many empty ones that are spread over fewer than ten atoms. The optical permittivity is from r²SCAN in VASP.", "check_against_measurements": {"summary": "This method failed its check, against 20 barriers for holes by photoemission on MoS₂ and WS₂ of one or more layers. A change of insulator was 1.31 eV off (root mean square), where 0.5 was allowed and predicting no change gives 1.28. The values were 1.0 eV off, and the worst, one each of TiO₂ and ZnO, 2.5 eV. Three changes of channel on silica were 0.95 eV off, against 0.57. Six conduction edges by internal photoemission were from 0.4 eV too low to 1.4 eV too high. These figures are from before hydrogen was tethered to the anions in the melt. The channel's gap, which the barrier for electrons subtracts, is unchecked, as are the density, the permittivity and the bonds.", "properties": {}}, "known_limit": "Where our DFT code holds a lanthanide's 4f shell in the core, it uses pslibrary's PAW files with an added f projector. That projector was set by agreement with VASP, so a repeat in VASP isn't wholly independent.", "caveats": ["The learned potential treated Tm as Lu. DFT has Tm with its 4f shell in the core, so the edges leave out any 4f levels.", "By our own rule, a cell is partly crystallised if its cations' strongest Bragg peak is over half a perfect crystal's. Glassy ones have 0.15 to 0.4 of it, and some lie between.", "The hybrid's gaps of these glasses can miss those of real films by about 2 eV either way. Silica's is 9.9 eV against a measured 8.9 (Afanas'ev and Stesmans, 2000)."], "quench_ps": 13.8, "partly_crystallised": false, "density_g_cm3": 7.964, "optical_permittivity_zz": 3.707, "gap_ev": {"r2scan": 3.869, "hse06": 4.856, "dielectric_dependent_pbe0": 5.764, "dielectric_dependent_pbe0_with_vibrations": 5.381}, "cations": {"Tm": {"anions_around": 5.781, "median_bond_angstrom": 2.206}, "Y": {"anions_around": 6.125, "median_bond_angstrom": 2.313}}, "largest_force_left_ev_angstrom": 0.015, "structure_from_learned_potential": {"lattice_angstrom": [[11.333, 0.0, 0.0], [0.0, 11.333, 0.0], [0.0, 0.0, 11.333]], "sites_fractional": [["O", 0.4087, 0.8278, 0.397], ["Tm", 0.2088, 0.7266, 0.1187], ["O", 0.7019, 0.3956, 0.9263], ["O", 0.9542, 0.1938, 0.7368], ["Tm", 0.3048, 0.7177, 0.8337], ["Tm", 0.5428, 0.2452, 0.6309], ["O", 0.8516, 0.8911, 0.0779], ["Tm", 0.545, 0.7627, 0.9918], ["O", 0.9304, 0.9394, 0.8431], ["O", 0.1895, 0.3451, 0.7505], ["Tm", 0.2984, 0.0323, 0.6474], ["O", 0.9338, 0.5911, 0.991], ["Y", 0.1795, 0.5175, 0.3692], ["O", 0.1949, 0.8665, 0.6155], ["O", 0.4163, 0.6427, 0.6907], ["Tm", 0.8025, 0.271, 0.8345], ["Tm", 0.3344, 0.7604, 0.5499], ["Tm", 0.6442, 0.4433, 0.1015], ["O", 0.2997, 0.6256, 0.253], ["Tm", 0.9844, 0.5007, 0.1402], ["O", 0.6594, 0.8608, 0.6372], ["O", 0.1117, 0.0584, 0.0609], ["Y", 0.0977, 0.4579, 0.8816], ["Tm", 0.2858, 0.9723, 0.9794], ["O", 0.3975, 0.6205, 0.9618], ["O", 0.6253, 0.2955, 0.2307], ["O", 0.8878, 0.1737, 0.9805], ["O", 0.416, 0.8685, 0.8798], ["O", 0.9119, 0.4342, 0.7906], ["Y", 0.3377, 0.4717, 0.1112], ["Y", 0.558, 0.9572, 0.4701], ["O", 0.4381, 0.8964, 0.6305], ["Tm", 0.0678, 0.954, 0.5026], ["O", 0.9856, 0.4874, 0.5476], ["O", 0.4405, 0.3734, 0.7468], ["O", 0.3188, 0.151, 0.2429], ["O", 0.9115, 0.2618, 0.4961], ["O", 0.2581, 0.3722, 0.2598], ["O", 0.8163, 0.4197, 0.1789], ["Tm", 0.5748, 0.4318, 0.376], ["Tm", 0.0508, 0.6446, 0.6295], ["Tm", 0.8472, 0.6897, 0.4074], ["Tm", 0.1684, 0.2284, 0.1497], ["O", 0.5266, 0.6087, 0.4525], ["O", 0.7855, 0.6629, 0.5768], ["O", 0.9047, 0.9885, 0.5787], ["Tm", 0.7969, 0.5679, 0.8707], ["O", 0.5149, 0.5174, 0.2186], ["Tm", 0.7745, 0.0039, 0.9434], ["Tm", 0.306, 0.2359, 0.4162], ["O", 0.6363, 0.1146, 0.5345], ["O", 0.2168, 0.6158, 0.5277], ["O", 0.9789, 0.7751, 0.5115], ["O", 0.1732, 0.8034, 0.9409], ["O", 0.7264, 0.8265, 0.373], ["O", 0.136, 0.9627, 0.3293], ["O", 0.3249, 0.873, 0.1387], ["Tm", 0.5985, 0.6797, 0.6127], ["Tm", 0.8066, 0.4696, 0.6151], ["O", 0.6792, 0.0885, 0.0862], ["O", 0.8622, 0.0622, 0.255], ["O", 0.4561, 0.3336, 0.4852], ["Tm", 0.4798, 0.6937, 0.2866], ["O", 0.1601, 0.1286, 0.5489], ["O", 0.2051, 0.3733, 0.5007], ["Y", 0.3409, 0.2436, 0.8689], ["O", 0.3979, 0.1175, 0.0023], ["Tm", 0.816, 0.2112, 0.1561], ["Y", 0.3028, 0.4689, 0.6439], ["O", 0.1581, 0.5462, 0.0596], ["Y", 0.9754, 0.7826, 0.9593], ["O", 0.3802, 0.0701, 0.4731], ["O", 0.9905, 0.5586, 0.3153], ["O", 0.4717, 0.3736, 0.0081], ["Tm", 0.5562, 0.9642, 0.7669], ["O", 0.5385, 0.0114, 0.2796], ["O", 0.5857, 0.7881, 0.1646], ["Tm", 0.0672, 0.2843, 0.6087], ["O", 0.9244, 0.6991, 0.7755], ["Tm", 0.8442, 0.839, 0.6685], ["O", 0.0414, 0.7775, 0.1541], ["O", 0.2169, 0.0771, 0.8243], ["O", 0.6611, 0.5501, 0.7318], ["O", 0.4424, 0.1252, 0.7349], ["O", 0.7088, 0.0998, 0.7874], ["Tm", 0.7074, 0.93, 0.2153], ["Tm", 0.3275, 0.9709, 0.3006], ["Tm", 0.5294, 0.4907, 0.8629], ["Tm", 0.9047, 0.3898, 0.3659], ["O", 0.663, 0.8635, 0.8899], ["Tm", 0.0066, 0.9605, 0.189], ["O", 0.6431, 0.6044, 0.9808], ["O", 0.0081, 0.308, 0.2127], ["O", 0.1786, 0.5872, 0.7671], ["O", 0.7168, 0.3109, 0.6634], ["Y", 0.5097, 0.1564, 0.1542], ["Tm", 0.0346, 0.0908, 0.8721], ["O", 0.7512, 0.4755, 0.4292], ["Tm", 0.8086, 0.1416, 0.5981], ["O", 0.2073, 0.3253, 0.9968]]}, "structure_after_r2scan": {"lattice_angstrom": [[11.059, -0.015, 0.045], [-0.015, 11.457, 0.104], [0.045, 0.104, 11.648]], "sites_fractional": [["O", 0.4153, 0.8216, 0.4007], ["Tm", 0.2436, 0.7306, 0.1065], ["O", 0.6565, 0.3552, 0.9444], ["O", 0.9504, 0.21, 0.7415], ["Tm", 0.311, 0.7274, 0.8317], ["Tm", 0.5312, 0.2453, 0.6226], ["O", 0.856, 0.8794, 0.077], ["Tm", 0.5572, 0.7568, 0.9828], ["O", 0.941, 0.9619, 0.8575], ["O", 0.1845, 0.3556, 0.7544], ["Tm", 0.2834, 0.0364, 0.6483], ["O", 0.9414, 0.6094, 0.9702], ["Y", 0.1976, 0.523, 0.3741], ["O", 0.1793, 0.8687, 0.6141], ["O", 0.4184, 0.6526, 0.6873], ["Tm", 0.7889, 0.2739, 0.8419], ["Tm", 0.329, 0.7678, 0.5529], ["Tm", 0.6751, 0.4503, 0.0994], ["O", 0.3157, 0.6301, 0.2512], ["Tm", 0.994, 0.5792, 0.1405], ["O", 0.6509, 0.8509, 0.6302], ["O", 0.1106, 0.0511, 0.0659], ["Y", 0.082, 0.4617, 0.8855], ["Tm", 0.2911, 0.9834, 0.9787], ["O", 0.3868, 0.6491, 0.9813], ["O", 0.6554, 0.289, 0.2176], ["O", 0.8684, 0.1711, 0.9849], ["O", 0.4309, 0.8769, 0.8848], ["O", 0.8863, 0.4396, 0.8141], ["Y", 0.3449, 0.4795, 0.1213], ["Y", 0.5531, 0.9596, 0.4772], ["O", 0.4241, 0.9049, 0.6358], ["Tm", 0.0555, 0.9481, 0.4933], ["O", 0.0075, 0.4867, 0.604], ["O", 0.436, 0.3753, 0.7316], ["O", 0.3193, 0.1489, 0.2448], ["O", 0.9035, 0.291, 0.5073], ["O", 0.2475, 0.3719, 0.2544], ["O", 0.8441, 0.46, 0.1739], ["Tm", 0.5856, 0.424, 0.3697], ["Tm", 0.0414, 0.6662, 0.6262], ["Tm", 0.8453, 0.6717, 0.4114], ["Tm", 0.1596, 0.2249, 0.1473], ["O", 0.5286, 0.5843, 0.4535], ["O", 0.8077, 0.6432, 0.5829], ["O", 0.8971, 0.9898, 0.5816], ["Tm", 0.802, 0.6032, 0.8451], ["O", 0.5331, 0.5119, 0.213], ["Tm", 0.7752, 0.9994, 0.9518], ["Tm", 0.2984, 0.2305, 0.414], ["O", 0.636, 0.1077, 0.5484], ["O", 0.2144, 0.623, 0.5293], ["O", 0.9882, 0.7718, 0.4754], ["O", 0.1872, 0.8155, 0.9409], ["O", 0.6937, 0.7806, 0.3652], ["O", 0.1375, 0.9565, 0.3281], ["O", 0.3252, 0.8902, 0.1384], ["Tm", 0.6076, 0.6667, 0.6027], ["Tm", 0.8182, 0.4515, 0.6101], ["O", 0.6719, 0.0627, 0.0949], ["O", 0.859, 0.0266, 0.2611], ["O", 0.4676, 0.3112, 0.4594], ["Tm", 0.5072, 0.6924, 0.2982], ["O", 0.155, 0.1373, 0.5426], ["O", 0.2185, 0.3799, 0.5034], ["Y", 0.3288, 0.2508, 0.8629], ["O", 0.394, 0.1354, 0.0086], ["Tm", 0.8183, 0.1814, 0.164], ["Y", 0.2894, 0.4852, 0.6529], ["O", 0.1607, 0.5377, 0.0624], ["Y", 0.9917, 0.7994, 0.9466], ["O", 0.3746, 0.0648, 0.4727], ["O", 0.0067, 0.5452, 0.3308], ["O", 0.4059, 0.3888, 0.9763], ["Tm", 0.5517, 0.9635, 0.7598], ["O", 0.5422, 0.0072, 0.2876], ["O", 0.5854, 0.7816, 0.1516], ["Tm", 0.0711, 0.2959, 0.612], ["O", 0.9272, 0.7353, 0.7701], ["Tm", 0.8242, 0.8845, 0.7126], ["O", 0.0556, 0.7582, 0.146], ["O", 0.2157, 0.0793, 0.8255], ["O", 0.6616, 0.5416, 0.7276], ["O", 0.4373, 0.1263, 0.7339], ["O", 0.7245, 0.072, 0.7795], ["Tm", 0.7029, 0.913, 0.2191], ["Tm", 0.3302, 0.9683, 0.3034], ["Tm", 0.5339, 0.4709, 0.8581], ["Tm", 0.9108, 0.3835, 0.34], ["O", 0.6883, 0.847, 0.8692], ["Tm", 0.0142, 0.9422, 0.1892], ["O", 0.6491, 0.5922, 0.966], ["O", 0.9887, 0.2528, 0.2281], ["O", 0.1746, 0.6021, 0.7747], ["O", 0.7066, 0.3038, 0.6738], ["Y", 0.5104, 0.1517, 0.1587], ["Tm", 0.0405, 0.1265, 0.8891], ["O", 0.7634, 0.4756, 0.4231], ["Tm", 0.8119, 0.1504, 0.605], ["O", 0.1378, 0.2855, 0.9733]]}, "run_times": ["r²SCAN and HSE06 on the channel in our DFT code, 2 runs (3 to 12 atoms): 22 to 28 s each on 16 vCPUs (AMD EPYC, Intel Xeon).", "melt, quench and vibrations of the glass with PET-MAD, 6 runs (100 atoms): 1,908 to 2,593 s each on 4 vCPUs (AMD EPYC).", "r²SCAN relaxation of the glass in our DFT code, 6 runs (100 atoms): 196 to 420 s each on 16 vCPUs (AMD EPYC).", "levels of the glass in our DFT code, once with HSE06 and twice with dielectric-dependent PBE0, 6 runs (100 atoms): 284 to 430 s each on 16 vCPUs (AMD EPYC, Intel Xeon).", "melt and quench of the film with PET-MAD, 16 runs (122 atoms): 1,305 to 2,441 s each on 4 vCPUs (AMD EPYC).", "relaxation of the sheet on the film with PET-MAD and D3, 16 runs (158 atoms): 362 to 677 s each on 4 vCPUs (AMD EPYC, Intel Xeon).", "r²SCAN+rVV10 relaxation of the stack in our DFT code, 16 runs (158 atoms): 66 to 183 s each on 16 vCPUs (AMD EPYC, Intel Xeon)."]}